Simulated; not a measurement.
{"formula": "B13N2", "space_group": "C2/m", "property": "shifts of the vibrations at Γ with pressure", "method": {"name": "harmonic modes at Γ, from force constants by displacements in r²SCAN, in cells with 2% less and more volume, with the shape and atoms relaxed, in the same magnetic order", "program": "The DFT code, with our own scripts for the modes and their slopes", "known_error": "In our only test on a metal, Sb, the slope was nearly twice the measured one, while in 14 insulators without moments, half of 62 measured slopes, all under 10 cm⁻¹ per GPa, were met within 0.4."}, "notes": ["A Grüneisen parameter is −d ln ν/d ln V, and a slope is that times the frequency over the bulk modulus, both at zero pressure and 0 K.", "In our tests, two codes' Grüneisen parameters differed by up to 0.15 for lines above 170 cm⁻¹, and mostly by up to 0.4 for those from 90 to 150, and none under 90 was compared.", "The cell's angles change too, so the axes' changes needn't add up to the volume's.", "The k-points can move a metal's low modes far: in our tests a denser mesh raised one by half in one metal, and made a large imaginary one real in another.", "The remaining notes are on the crystal's structure and ground state.", "r²SCAN can give a metal moments that are too large, or that the real one lacks, and can choose the wrong order."], "caution": "Some of these results are doubtful; see the notes after them.", "values": {"highest_mode_slope_cm-1_per_GPa": 3.7, "highest_mode_gruneisen_parameter": 0.71, "least_gruneisen_parameter_of_modes_from_50_cm-1": null, "modes": [{"frequency_cm-1": 210, "symmetry": "Bg", "allowed_in": "Raman", "gruneisen_parameter": -2.87, "slope_cm-1_per_GPa": -2.5, "kinetic_energy_and_motion": "B 99%; bends B₇N₂ groups"}, {"frequency_cm-1": 245, "symmetry": "Au", "allowed_in": "infrared", "gruneisen_parameter": -0.89, "slope_cm-1_per_GPa": -0.9, "kinetic_energy_and_motion": "B 88%"}, {"frequency_cm-1": 263, "symmetry": "Bu", "allowed_in": "infrared", "gruneisen_parameter": -0.31, "slope_cm-1_per_GPa": -0.3, "kinetic_energy_and_motion": "B 93%"}, {"frequency_cm-1": 275, "symmetry": "Ag", "allowed_in": "Raman", "gruneisen_parameter": -0.49, "slope_cm-1_per_GPa": -0.6, "kinetic_energy_and_motion": "B 60%, N 40%; shifts B₇N₂ groups"}, {"frequency_cm-1": 287, "symmetry": "Au", "allowed_in": "infrared", "gruneisen_parameter": 0.75, "slope_cm-1_per_GPa": 0.9, "kinetic_energy_and_motion": "B 98%; bends B₇N₂ groups"}, {"frequency_cm-1": 368, "symmetry": "Bu", "allowed_in": "infrared", "gruneisen_parameter": 0.17, "slope_cm-1_per_GPa": 0.2, "kinetic_energy_and_motion": "B 92%"}, {"frequency_cm-1": 393, "symmetry": "Bg", "allowed_in": "Raman", "gruneisen_parameter": 0.37, "slope_cm-1_per_GPa": 0.6, "kinetic_energy_and_motion": "B 78%, N 22%; shifts B₇N₂ groups"}, {"frequency_cm-1": 409, "symmetry": "Ag", "allowed_in": "Raman", "gruneisen_parameter": null, "slope_cm-1_per_GPa": null, "kinetic_energy_and_motion": "B 79%, N 21%"}, {"frequency_cm-1": 422, "symmetry": "Bu", "allowed_in": "infrared", "gruneisen_parameter": 0.05, "slope_cm-1_per_GPa": 0.1, "kinetic_energy_and_motion": "B 66%, N 34%"}, {"frequency_cm-1": 471, "symmetry": "Au", "allowed_in": "infrared", "gruneisen_parameter": 0.63, "slope_cm-1_per_GPa": 1.2, "kinetic_energy_and_motion": "B 93%"}, {"frequency_cm-1": 478, "symmetry": "Bu", "allowed_in": "infrared", "gruneisen_parameter": 0.81, "slope_cm-1_per_GPa": 1.6, "kinetic_energy_and_motion": "B 96%"}, {"frequency_cm-1": 480, "symmetry": "Bg", "allowed_in": "Raman", "gruneisen_parameter": 0.0, "slope_cm-1_per_GPa": 0.0, "kinetic_energy_and_motion": "B 86%"}, {"frequency_cm-1": 482, "symmetry": "Ag", "allowed_in": "Raman", "gruneisen_parameter": 0.15, "slope_cm-1_per_GPa": 0.3, "kinetic_energy_and_motion": "B 60%, N 40%"}, {"frequency_cm-1": 483, "symmetry": "Bg", "allowed_in": "Raman", "gruneisen_parameter": 0.14, "slope_cm-1_per_GPa": 0.3, "kinetic_energy_and_motion": "B 79%, N 21%; bends B₇N₂ groups"}, {"frequency_cm-1": 512, "symmetry": "Bg", "allowed_in": "Raman", "gruneisen_parameter": 0.19, "slope_cm-1_per_GPa": 0.4, "kinetic_energy_and_motion": "B 88%; turns B₇N₂ groups"}, {"frequency_cm-1": 516, "symmetry": "Ag", "allowed_in": "Raman", "gruneisen_parameter": 0.22, "slope_cm-1_per_GPa": 0.5, "kinetic_energy_and_motion": "B 85%"}, {"frequency_cm-1": 539, "symmetry": "Bu", "allowed_in": "infrared", "gruneisen_parameter": 0.9, "slope_cm-1_per_GPa": 2.0, "kinetic_energy_and_motion": "B 98%"}, {"frequency_cm-1": 540, "symmetry": "Au", "allowed_in": "infrared", "gruneisen_parameter": 0.98, "slope_cm-1_per_GPa": 2.2, "kinetic_energy_and_motion": "B 96%"}, {"frequency_cm-1": 558, "symmetry": "Bu", "allowed_in": "infrared", "gruneisen_parameter": 0.83, "slope_cm-1_per_GPa": 1.9, "kinetic_energy_and_motion": "B 84%, N 16%"}, {"frequency_cm-1": 560, "symmetry": "Au", "allowed_in": "infrared", "gruneisen_parameter": 0.95, "slope_cm-1_per_GPa": 2.2, "kinetic_energy_and_motion": "B 97%"}, {"frequency_cm-1": 564, "symmetry": "Bg", "allowed_in": "Raman", "gruneisen_parameter": 0.27, "slope_cm-1_per_GPa": 0.6, "kinetic_energy_and_motion": "B 85%; bends B₇N₂ groups"}, {"frequency_cm-1": 566, "symmetry": "Ag", "allowed_in": "Raman", "gruneisen_parameter": 0.36, "slope_cm-1_per_GPa": 0.8, "kinetic_energy_and_motion": "B 85%, N 15%"}, {"frequency_cm-1": 570, "symmetry": "Bu", "allowed_in": "infrared", "gruneisen_parameter": 0.71, "slope_cm-1_per_GPa": 1.6, "kinetic_energy_and_motion": "B 54%, N 46%"}, {"frequency_cm-1": 573, "symmetry": "Au", "allowed_in": "infrared", "gruneisen_parameter": 0.89, "slope_cm-1_per_GPa": 2.1, "kinetic_energy_and_motion": "B 96%"}, {"frequency_cm-1": 577, "symmetry": "Ag", "allowed_in": "Raman", "gruneisen_parameter": 0.43, "slope_cm-1_per_GPa": 1.0, "kinetic_energy_and_motion": "B 84%, N 16%"}, {"frequency_cm-1": 582, "symmetry": "Bg", "allowed_in": "Raman", "gruneisen_parameter": 0.26, "slope_cm-1_per_GPa": 0.6, "kinetic_energy_and_motion": "B 94%"}, {"frequency_cm-1": 592, "symmetry": "Ag", "allowed_in": "Raman", "gruneisen_parameter": 0.86, "slope_cm-1_per_GPa": 2.1, "kinetic_energy_and_motion": "B 83%, N 17%"}, {"frequency_cm-1": 603, "symmetry": "Au", "allowed_in": "infrared", "gruneisen_parameter": 0.9, "slope_cm-1_per_GPa": 2.2, "kinetic_energy_and_motion": "B 95%"}, {"frequency_cm-1": 615, "symmetry": "Au", "allowed_in": "infrared", "gruneisen_parameter": 0.78, "slope_cm-1_per_GPa": 2.0, "kinetic_energy_and_motion": "B 93%; turns B₇N₂ groups"}, {"frequency_cm-1": 638, "symmetry": "Bu", "allowed_in": "infrared", "gruneisen_parameter": 0.79, "slope_cm-1_per_GPa": 2.1, "kinetic_energy_and_motion": "B 99%"}, {"frequency_cm-1": 661, "symmetry": "Ag", "allowed_in": "Raman", "gruneisen_parameter": 0.77, "slope_cm-1_per_GPa": 2.1, "kinetic_energy_and_motion": "B 85%, N 15%; bends B₇N₂ groups"}, {"frequency_cm-1": 667, "symmetry": "Bg", "allowed_in": "Raman", "gruneisen_parameter": 0.63, "slope_cm-1_per_GPa": 1.7, "kinetic_energy_and_motion": "B 95%"}, {"frequency_cm-1": 679, "symmetry": "Bu", "allowed_in": "infrared", "gruneisen_parameter": 0.68, "slope_cm-1_per_GPa": 1.9, "kinetic_energy_and_motion": "B 87%; bends B₇N₂ groups"}, {"frequency_cm-1": 680, "symmetry": "Au", "allowed_in": "infrared", "gruneisen_parameter": 0.71, "slope_cm-1_per_GPa": 2.0, "kinetic_energy_and_motion": "B 75%, N 25%"}, {"frequency_cm-1": 692, "symmetry": "Ag", "allowed_in": "Raman", "gruneisen_parameter": 0.93, "slope_cm-1_per_GPa": 2.6, "kinetic_energy_and_motion": "B 94%"}, {"frequency_cm-1": 698, "symmetry": "Bu", "allowed_in": "infrared", "gruneisen_parameter": 1.17, "slope_cm-1_per_GPa": 3.3, "kinetic_energy_and_motion": "B 95%; stretches B–B"}, {"frequency_cm-1": 703, "symmetry": "Au", "allowed_in": "infrared", "gruneisen_parameter": 0.76, "slope_cm-1_per_GPa": 2.2, "kinetic_energy_and_motion": "B 79%, N 21%"}, {"frequency_cm-1": 714, "symmetry": "Ag", "allowed_in": "Raman", "gruneisen_parameter": 1.09, "slope_cm-1_per_GPa": 3.2, "kinetic_energy_and_motion": "B 99%; stretches B–B"}, {"frequency_cm-1": 723, "symmetry": "Bg", "allowed_in": "Raman", "gruneisen_parameter": 0.9, "slope_cm-1_per_GPa": 2.6, "kinetic_energy_and_motion": "B 100%; stretches B–B"}, {"frequency_cm-1": 725, "symmetry": "Bu", "allowed_in": "infrared", "gruneisen_parameter": 0.64, "slope_cm-1_per_GPa": 1.9, "kinetic_energy_and_motion": "B 85%, N 15%"}, {"frequency_cm-1": 735, "symmetry": "Ag", "allowed_in": "Raman", "gruneisen_parameter": 0.98, "slope_cm-1_per_GPa": 2.9, "kinetic_energy_and_motion": "B 97%; stretches B–B"}, {"frequency_cm-1": 744, "symmetry": "Bg", "allowed_in": "Raman", "gruneisen_parameter": 1.04, "slope_cm-1_per_GPa": 3.1, "kinetic_energy_and_motion": "B 99%; stretches B–B"}, {"frequency_cm-1": 748, "symmetry": "Ag", "allowed_in": "Raman", "gruneisen_parameter": 1.04, "slope_cm-1_per_GPa": 3.2, "kinetic_energy_and_motion": "B 97%; stretches B–B"}, {"frequency_cm-1": 759, "symmetry": "Bu", "allowed_in": "infrared", "gruneisen_parameter": 1.32, "slope_cm-1_per_GPa": 4.1, "kinetic_energy_and_motion": "B 97%; stretches B–B"}, {"frequency_cm-1": 766, "symmetry": "Bg", "allowed_in": "Raman", "gruneisen_parameter": 0.97, "slope_cm-1_per_GPa": 3.0, "kinetic_energy_and_motion": "B 95%; stretches B–B"}, {"frequency_cm-1": 771, "symmetry": "Au", "allowed_in": "infrared", "gruneisen_parameter": 1.06, "slope_cm-1_per_GPa": 3.3, "kinetic_energy_and_motion": "B 94%; stretches B–B"}, {"frequency_cm-1": 778, "symmetry": "Bu", "allowed_in": "infrared", "gruneisen_parameter": 1.32, "slope_cm-1_per_GPa": 4.2, "kinetic_energy_and_motion": "B 95%; stretches B–B"}, {"frequency_cm-1": 783, "symmetry": "Au", "allowed_in": "infrared", "gruneisen_parameter": 1.1, "slope_cm-1_per_GPa": 3.5, "kinetic_energy_and_motion": "B 92%; stretches B–B"}, {"frequency_cm-1": 789, "symmetry": "Ag", "allowed_in": "Raman", "gruneisen_parameter": 0.88, "slope_cm-1_per_GPa": 2.8, "kinetic_energy_and_motion": "B 95%; bends B₇N₂ groups"}, {"frequency_cm-1": 799, "symmetry": "Ag", "allowed_in": "Raman", "gruneisen_parameter": 0.75, "slope_cm-1_per_GPa": 2.5, "kinetic_energy_and_motion": "B 97%; stretches B–B"}, {"frequency_cm-1": 804, "symmetry": "Bu", "allowed_in": "infrared", "gruneisen_parameter": 1.14, "slope_cm-1_per_GPa": 3.7, "kinetic_energy_and_motion": "B 86%; stretches B–B"}, {"frequency_cm-1": 811, "symmetry": "Ag", "allowed_in": "Raman", "gruneisen_parameter": 1.26, "slope_cm-1_per_GPa": 4.2, "kinetic_energy_and_motion": "B 82%, N 18%"}, {"frequency_cm-1": 811, "symmetry": "Bg", "allowed_in": "Raman", "gruneisen_parameter": 0.91, "slope_cm-1_per_GPa": 3.0, "kinetic_energy_and_motion": "B 97%"}, {"frequency_cm-1": 820, "symmetry": "Bg", "allowed_in": "Raman", "gruneisen_parameter": 1.2, "slope_cm-1_per_GPa": 4.0, "kinetic_energy_and_motion": "B 79%, N 21%"}, {"frequency_cm-1": 822, "symmetry": "Bu", "allowed_in": "infrared", "gruneisen_parameter": 0.97, "slope_cm-1_per_GPa": 3.3, "kinetic_energy_and_motion": "B 89%; stretches B–B"}, {"frequency_cm-1": 826, "symmetry": "Bg", "allowed_in": "Raman", "gruneisen_parameter": 0.94, "slope_cm-1_per_GPa": 3.2, "kinetic_energy_and_motion": "B 100%"}, {"frequency_cm-1": 828, "symmetry": "Au", "allowed_in": "infrared", "gruneisen_parameter": 1.15, "slope_cm-1_per_GPa": 3.9, "kinetic_energy_and_motion": "B 97%; stretches B–B"}, {"frequency_cm-1": 835, "symmetry": "Ag", "allowed_in": "Raman", "gruneisen_parameter": 0.77, "slope_cm-1_per_GPa": 2.6, "kinetic_energy_and_motion": "B 77%, N 23%; bends B₇N₂ groups"}, {"frequency_cm-1": 847, "symmetry": "Au", "allowed_in": "infrared", "gruneisen_parameter": 1.01, "slope_cm-1_per_GPa": 3.5, "kinetic_energy_and_motion": "B 81%, N 19%; bends B₇N₂ groups"}, {"frequency_cm-1": 864, "symmetry": "Au", "allowed_in": "infrared", "gruneisen_parameter": 1.06, "slope_cm-1_per_GPa": 3.8, "kinetic_energy_and_motion": "B 85%, N 15%; bends B₇N₂ groups"}, {"frequency_cm-1": 867, "symmetry": "Bu", "allowed_in": "infrared", "gruneisen_parameter": 0.69, "slope_cm-1_per_GPa": 2.5, "kinetic_energy_and_motion": "B 75%, N 25%"}, {"frequency_cm-1": 867, "symmetry": "Bg", "allowed_in": "Raman", "gruneisen_parameter": 0.95, "slope_cm-1_per_GPa": 3.4, "kinetic_energy_and_motion": "B 71%, N 29%; bends B₇N₂ groups"}, {"frequency_cm-1": 893, "symmetry": "Ag", "allowed_in": "Raman", "gruneisen_parameter": 1.0, "slope_cm-1_per_GPa": 3.6, "kinetic_energy_and_motion": "B 98%; stretches B–B"}, {"frequency_cm-1": 893, "symmetry": "Bu", "allowed_in": "infrared", "gruneisen_parameter": 0.85, "slope_cm-1_per_GPa": 3.1, "kinetic_energy_and_motion": "B 85%, N 15%; stretches B–B"}, {"frequency_cm-1": 893, "symmetry": "Au", "allowed_in": "infrared", "gruneisen_parameter": 1.18, "slope_cm-1_per_GPa": 4.3, "kinetic_energy_and_motion": "B 100%; bends B₇N₂ groups"}, {"frequency_cm-1": 904, "symmetry": "Ag", "allowed_in": "Raman", "gruneisen_parameter": 0.64, "slope_cm-1_per_GPa": 2.4, "kinetic_energy_and_motion": "N 53%, B 47%; stretches B–N symmetrically"}, {"frequency_cm-1": 905, "symmetry": "Bu", "allowed_in": "infrared", "gruneisen_parameter": 0.94, "slope_cm-1_per_GPa": 3.5, "kinetic_energy_and_motion": "B 62%, N 38%; stretches B–N"}, {"frequency_cm-1": 951, "symmetry": "Bu", "allowed_in": "infrared", "gruneisen_parameter": 1.14, "slope_cm-1_per_GPa": 4.4, "kinetic_energy_and_motion": "B 86%; stretches B–N symmetrically"}, {"frequency_cm-1": 989, "symmetry": "Bu", "allowed_in": "infrared", "gruneisen_parameter": 1.33, "slope_cm-1_per_GPa": 5.4, "kinetic_energy_and_motion": "B 88%; stretches B–N"}, {"frequency_cm-1": 994, "symmetry": "Ag", "allowed_in": "Raman", "gruneisen_parameter": 1.19, "slope_cm-1_per_GPa": 4.8, "kinetic_energy_and_motion": "B 89%; stretches B–N"}, {"frequency_cm-1": 1001, "symmetry": "Bg", "allowed_in": "Raman", "gruneisen_parameter": 1.51, "slope_cm-1_per_GPa": 6.2, "kinetic_energy_and_motion": "B 79%, N 21%; stretches B–N antisymmetrically"}, {"frequency_cm-1": 1022, "symmetry": "Au", "allowed_in": "infrared", "gruneisen_parameter": 1.57, "slope_cm-1_per_GPa": 6.5, "kinetic_energy_and_motion": "B 83%, N 17%; stretches B–N antisymmetrically"}, {"frequency_cm-1": 1025, "symmetry": "Bg", "allowed_in": "Raman", "gruneisen_parameter": 1.37, "slope_cm-1_per_GPa": 5.7, "kinetic_energy_and_motion": "B 88%; stretches B–B"}, {"frequency_cm-1": 1037, "symmetry": "Ag", "allowed_in": "Raman", "gruneisen_parameter": 1.16, "slope_cm-1_per_GPa": 4.9, "kinetic_energy_and_motion": "B 96%; stretches B–B"}, {"frequency_cm-1": 1046, "symmetry": "Ag", "allowed_in": "Raman", "gruneisen_parameter": 1.32, "slope_cm-1_per_GPa": 5.6, "kinetic_energy_and_motion": "B 96%; stretches B–B"}, {"frequency_cm-1": 1051, "symmetry": "Ag", "allowed_in": "Raman", "gruneisen_parameter": 1.23, "slope_cm-1_per_GPa": 5.3, "kinetic_energy_and_motion": "B 88%; stretches B–N"}, {"frequency_cm-1": 1054, "symmetry": "Bu", "allowed_in": "infrared", "gruneisen_parameter": 1.46, "slope_cm-1_per_GPa": 6.3, "kinetic_energy_and_motion": "B 79%, N 21%; stretches B–N antisymmetrically"}, {"frequency_cm-1": 1056, "symmetry": "Bg", "allowed_in": "Raman", "gruneisen_parameter": 1.28, "slope_cm-1_per_GPa": 5.5, "kinetic_energy_and_motion": "B 89%; stretches B–B"}, {"frequency_cm-1": 1059, "symmetry": "Au", "allowed_in": "infrared", "gruneisen_parameter": 1.47, "slope_cm-1_per_GPa": 6.4, "kinetic_energy_and_motion": "B 76%, N 24%; stretches B–N antisymmetrically"}, {"frequency_cm-1": 1072, "symmetry": "Bu", "allowed_in": "infrared", "gruneisen_parameter": 1.25, "slope_cm-1_per_GPa": 5.5, "kinetic_energy_and_motion": "B 80%, N 20%; stretches B–N"}, {"frequency_cm-1": 1084, "symmetry": "Ag", "allowed_in": "Raman", "gruneisen_parameter": 1.33, "slope_cm-1_per_GPa": 5.9, "kinetic_energy_and_motion": "B 96%; stretches B–B"}, {"frequency_cm-1": 1087, "symmetry": "Bg", "allowed_in": "Raman", "gruneisen_parameter": 1.29, "slope_cm-1_per_GPa": 5.7, "kinetic_energy_and_motion": "B 98%; stretches B–B"}, {"frequency_cm-1": 1109, "symmetry": "Ag", "allowed_in": "Raman", "gruneisen_parameter": 1.45, "slope_cm-1_per_GPa": 6.6, "kinetic_energy_and_motion": "B 77%, N 23%; stretches B–N antisymmetrically"}, {"frequency_cm-1": 1115, "symmetry": "Ag", "allowed_in": "Raman", "gruneisen_parameter": 1.4, "slope_cm-1_per_GPa": 6.3, "kinetic_energy_and_motion": "B 91%; stretches B–B"}, {"frequency_cm-1": 1116, "symmetry": "Bu", "allowed_in": "infrared", "gruneisen_parameter": 1.34, "slope_cm-1_per_GPa": 6.1, "kinetic_energy_and_motion": "B 100%; stretches B–B"}, {"frequency_cm-1": 1290, "symmetry": "Bu", "allowed_in": "infrared", "gruneisen_parameter": 0.7, "slope_cm-1_per_GPa": 3.7, "kinetic_energy_and_motion": "B 63%, N 37%; stretches B–N antisymmetrically"}, {"frequency_cm-1": 1295, "symmetry": "Ag", "allowed_in": "Raman", "gruneisen_parameter": 0.71, "slope_cm-1_per_GPa": 3.7, "kinetic_energy_and_motion": "B 64%, N 36%; stretches B–N antisymmetrically"}], "bulk_modulus_GPa": 245, "percent_change_of_axes_for_1_percent_of_volume": {"a": 0.34, "b": 0.33, "c": 0.32}}, "measured": ["Measured on B13N2 (R-3m): bulk modulus 200 GPa (300 K equation of state).", "Measured on B13N2 (rhombohedral, R-3m): bulk modulus 200 GPa (300 K, pressure derivative fixed at 4, diamond anvil cell XRD).", "Measured on B13N2 (related to alpha-rhombohedral boron, R-3m): bulk modulus 205 GPa (powder, 300 K, synchrotron XRD in diamond-anvil cell to 30 GPa)."], "structure": {"cell": {"a": 8.856, "b": 5.451, "c": 9.544, "beta": 112.26}, "sites": [["B", "4i", 0.033, 0, 0.3386], ["B", "4i", 0.1696, 0, 0.6678], ["B", "4i", 0.2585, 0, 0.3019], ["B", "4i", 0.3317, 0, 0.8357], ["B", "4i", 0.4622, 0, 0.1577], ["B", "8j", 0.0363, 0.2607, 0.6], ["B", "8j", 0.0408, 0.2388, 0.0997], ["B", "8j", 0.1683, 0.3338, 0.0017], ["B", "8j", 0.1699, 0.1677, 0.5054], ["N", "4i", 0.0859, 0, 0.1988], ["N", "4i", 0.4229, 0, 0.3025]], "relaxed_in": "r²SCAN", "starting_structure": "a calculated one from the Materials Project"}, "ground_state": {"method": "r²SCAN", "program": "dft", "energy_above_hull_meV_per_atom": 103, "magnetic_order": "antiferromagnetic", "kind_of_order_is_decided_in_this_method": false}, "notes_on_the_results": {"notes": ["The line at 409 cm⁻¹ moves too unevenly on the two sides to have a single slope. Squeezing and stretching give Grüneisen parameters of −0.36 and 0.17. Any other figure for such a line is the mean of the two sides', and counts as no value.", "If it's really a metal, free electrons largely hide the infrared lines.", "A separate calculation of its harmonic spectrum, by frozen waves, found no imaginary mode at its own wavevectors.", "The remaining notes are on the crystal's structure and ground state.", "The crystal's relaxation began in space group R-3m with 15 atoms in the primitive cell, and didn't keep that symmetry.", "The magnetic order is undecided, since the lowest states are too close to rank with confidence.", "Against the structure on which the magnetic orders were first compared, the lowest one's relaxation strains the crystal by up to 1.4% and shifts atoms by up to 0.47 Å.", "The ground state's Fermi level lies about 1.6 eV above a gap of about 1.3 eV, with 4 electrons between them for every 60 atoms."]}, "run_times": {"this_property": ["r²SCAN relaxation in a fixed cell, 7 runs (60 atoms, 225 k-points, spin-polarised): from 61 s (2 steps) to 2.1 min (5 steps) on 16 vCPUs (AMD EPYC), summing to 11 min.", "r²SCAN finite-difference Γ-point phonons with their ground state, 3 runs (60 atoms, 225 k-points, spin-polarised): 3.1 to 6.0 h each on 16 vCPUs (AMD EPYC), summing to 13 h.", "Together these used 211 vCPU-hours."]}}